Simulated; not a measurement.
{"formula": "Rb2PbO3", "space_group": "Cmc2_1", "property": "Seebeck coefficient against doping and temperature", "of": {"carriers": "electrons"}, "method": {"name": "Boltzmann equation at a constant relaxation time, on r²SCAN's bands with spin–orbit coupling", "program": "The DFT code and BoltzTraP2 26.3.1", "known_error": "In our only tests with gaps over 1 eV in r²SCAN, on three oxides and TiCoSb, whose gaps reach 2.2 eV, it fell short of all 14 measured coefficients, typically by a third."}, "notes": ["BoltzTraP2 interpolated the bands from 126 k-points that symmetry leaves distinct, and misses further points near the edges by about 1 meV.", "Each mass is that of one parabolic band with as many electrons and the same conductivity or Seebeck coefficient.", "The values without an axis are for grains of all orientations side by side.", "While one sign of carrier conducts, the coefficient depends on how the relaxation time changes with energy, and not on its length. The second set of values has scattering in proportion to the density of states, which in doped crystals missed measurements by more, nearly always falling short, and sometimes had the wrong sign.", "The highest power factor is sought among the dopings of 10¹⁷ to 10²¹ per cm³ that give the coefficient the carriers' own sign, and leave the Fermi level within 0.5 eV of the gap.", "Doping only moves the Fermi level in the static crystal's bands, which is crude at 10²¹ per cm³. Phonon drag and polarons are left out, and whether the crystal can be so doped or so heated isn't calculated.", "The remaining notes are on the crystal's structure and ground state.", "The gap in r²SCAN is typically 20 to 30% too narrow, by our tests."], "caution": "Some of these results are doubtful; see the notes after them.", "values": {"net_doping_per_cm3": [1e+18, 1e+19, 1e+20, 1e+21], "seebeck_coefficient_microvolt_per_K": {"300 K": [-404, -214, -70, null], "600 K": [-497, -301, -128, null], "900 K": [-553, -356, -173, -52]}, "seebeck_coefficient_with_scattering_by_density_of_states_microvolt_per_K": {"300 K": [-351, -167, -40, null], "600 K": [-441, -247, -81, null], "900 K": [-493, -296, -116, 9]}, "seebeck_coefficient_by_axis_microvolt_per_K": {"a": {"300 K": [-404, -213, -69, null], "600 K": [-495, -299, -126, null], "900 K": [-548, -352, -167, -30]}, "b": {"300 K": [-404, -213, -69, null], "600 K": [-495, -299, -125, null], "900 K": [-548, -351, -166, -26]}, "c": {"300 K": [-405, -215, -72, null], "600 K": [-499, -304, -132, null], "900 K": [-558, -362, -180, -72]}}, "conductivity_over_relaxation_time_1e18_per_ohm_m_s": {"300 K": [0.055, 0.55, 5.0, null], "600 K": [0.051, 0.51, 4.7, null], "900 K": [0.047, 0.47, 4.4, 28]}, "conductivity_over_relaxation_time_by_axis_1e18_per_ohm_m_s": {"a": {"300 K": [0.048, 0.47, 4.2, null], "600 K": [0.044, 0.44, 4.0, null], "900 K": [0.04, 0.4, 3.7, 20]}, "b": {"300 K": [0.045, 0.44, 3.9, null], "600 K": [0.041, 0.41, 3.7, null], "900 K": [0.037, 0.37, 3.4, 18]}, "c": {"300 K": [0.074, 0.73, 6.7, null], "600 K": [0.069, 0.69, 6.5, null], "900 K": [0.065, 0.65, 6.1, 45]}}, "fermi_level_above_the_conduction_band_bottom_eV": {"300 K": [-0.06, 0.01, 0.14, null], "600 K": [-0.17, -0.04, 0.12, null], "900 K": [-0.31, -0.12, 0.09, 0.5]}, "conductivity_mass_in_electron_masses": {"300 K": [0.51, 0.52, 0.57, null], "600 K": [0.55, 0.55, 0.6, null], "900 K": [0.59, 0.6, 0.64, 1.0]}, "seebeck_mass_in_electron_masses": {"300 K": [0.5, 0.5, 0.52, null], "600 K": [0.51, 0.52, 0.53, null], "900 K": [0.53, 0.53, 0.54, 0.59]}, "highest_power_factor_over_relaxation_time_1e10_W_per_m_K2_s": {"300 K": 2.9, "600 K": 7.8, "900 K": 13}, "doping_at_that_power_factor_per_cm3": {"300 K": 3e+19, "600 K": 9e+19, "900 K": 2e+20}, "seebeck_coefficient_at_that_power_factor_microvolt_per_K": {"300 K": -134, "600 K": -138, "900 K": -144}, "gap_of_these_bands_eV": 1.9}, "structure": {"cell": {"a": 10.932, "b": 7.411, "c": 6.048}, "sites": [["Rb", "8b", 0.1621, 0.1428, 0], ["Pb", "4a", 0, 0.4068, 0.4739], ["O", "4a", 0, 0.139, 0.4011], ["O", "8b", 0.1295, 0.5216, 0.2341]], "relaxed_in": "r²SCAN", "starting_structure": "a measured one from the Crystallography Open Database"}, "ground_state": {"method": "r²SCAN", "program": "dft", "energy_above_hull_meV_per_atom": 0, "magnetic_order": "none"}, "notes_on_the_results": {"notes": ["The bands have a gap of 1.90 eV, against a gap of 1.89 eV without spin–orbit coupling.", "Within 0.3 eV of their bottom, the conduction bands have minima at Γ (one valley).", "A null Seebeck coefficient at one doping is where the Fermi level would lie over 0.5 eV beyond the gap, which wasn't calculated."]}, "run_times": {"this_property": ["r²SCAN+SOC single point with band energies, 2 runs (12 atoms, 36 k-points): 74 s (bands at 36 k-points) and 2.3 min (bands at 87 k-points) on 4 vCPUs (Intel Xeon 6975P-C).", "r²SCAN+SOC single point with band energies (12 atoms, 36 k-points, bands at 31 k-points): 17 s on 16 vCPUs (AMD EPYC).", "BoltzTraP2, band interpolation and Boltzmann transport (12 atoms, 24 bands, 126 irreducible k-points): 7 s on 4 vCPUs (AMD EPYC).", "BoltzTraP2, band interpolation and search for valleys (12 atoms, 24 bands, 126 irreducible k-points): 3 s on 4 vCPUs (Intel Xeon).", "Together these used 19 vCPU-minutes."]}}